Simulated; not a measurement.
{"formula": "Zn3TeSe2", "space_group": "Cc", "property": "Bader charges", "method": {"name": "r²SCAN+rVV10, with Bader's analysis of the density", "program": "our DFT code", "known_error": "In our tests on over 100 crystals, our DFT code's and VASP's mean charges of an element differed by 0.01 e in the median, and by about 0.3 e at most, in perchlorates, where our DFT code's match a calculation with all the electrons."}, "notes": ["Sites are numbered by element in the order of the structure's list, and are given only where an element's atoms differ by 0.05 e or more.", "A Bader charge is not an oxidation state: in a salt it's usually smaller, and in an alloy it also counts how the atoms share the space.", "Our own script averages the atoms' charges, and gives any maximum of the density on a bond between two like atoms of a non-metal or metalloid to those atoms.", "The values leave out spin–orbit coupling.", "The remaining notes are on the crystal's structure and ground state.", "The gap in r²SCAN+rVV10 is typically 20 to 30% too narrow, by our tests.", "With spin–orbit coupling a gap in r²SCAN+rVV10 is usually too narrow, so it needn't be nearer the real one than the gap without."], "structure": {"cell": {"a": 7.088, "b": 12.277, "c": 7.085, "beta": 109.43}, "sites": [["Zn", "4a", 0, 0.0824, 0], ["Zn", "4a", 0.0215, 0.2409, 0.5014], ["Zn", "4a", 0.0265, 0.4068, 0.0201], ["Te", "4a", 0.391, 0.0855, 0.1314], ["Se", "4a", 0.39, 0.254, 0.6324], ["Se", "4a", 0.3912, 0.4172, 0.1319]], "relaxed_in": "r²SCAN+rVV10", "starting_structure": "a calculated one from the Alexandria database"}, "values": {"mean_charges_e": {"Zn": 0.75, "Te": -0.6, "Se": -0.83}, "charges_of_unlike_sites_e": {"Zn1": 0.77, "Zn2": 0.77, "Zn3": 0.71}, "mean_basin_volumes_Å3": {"Zn": 15.3, "Te": 37.7, "Se": 30.9}}, "ground_state": {"method": "r²SCAN+rVV10", "program": "our DFT code", "energy_above_hull_meV_per_atom": 14, "magnetic_order": "none"}, "run_times": {"this_property": ["Our DFT code, r²SCAN+rVV10 single point with Bader charges (12 atoms, 135 k-points): 29 s on 16 vCPUs (Intel Xeon)."]}}